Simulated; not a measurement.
{"material": "Pnma YAlO₃(001) on Fm-3m Rh(110)", "what": "A dielectric film's permittivity, and the inverse capacitance of its ideal interface, calculated in r²SCAN+rVV10", "check_against_measurements": "The interface capacitance from this method failed its check against measurements, so it is only an ideal, abrupt interface's and shouldn't be taken for a real device's. On six measured capacitors it did worse than guessing, being about 60 m²/F too low for two of amorphous Al₂O₃, for which sapphire stood in, and from 7 too low to 9 too high for the others. The permittivities were far better than guessing, but also missed the bars that were set beforehand: the static one through a few crystals with soft modes, and the electronic one narrowly.", "cell": {"method": "Both lattices are from r²SCAN+rVV10 in VASP, and the electrode is strained to fit the film. This is the pair's smallest fit, whose faces needn't be those that would grow. The learned potential PET-MAD, with D3's dispersion, relaxed 32 placings and chose the endings and how the two lie. r²SCAN+rVV10 in our DFT code then relaxed the stack to 0.01 eV/Å, within any symmetry that it nearly had, and with the electrode's last 3 Å held where that potential left it. The DFT runs have no spin. It wasn't searched for unstable modes, and nothing tests whether the two would react.", "film": {"bulk_lattice_lengths_A": [5.308, 7.359, 5.168], "atoms": 90, "thickness_between_outer_atoms_A": 22.4, "plane_at_the_interface_before_relaxing": "2 O"}, "electrode": {"bulk_lattice_lengths_A": [3.795, 3.795, 3.795], "atoms": 32, "thickness_between_outer_atoms_A": 9.4, "plane_at_the_interface_before_relaxing": "4 Rh", "strain_in_the_plane": "−1.1% and −3.0%"}, "shortest_distance_across": "2.02 Å, from the electrode's Rh to the film's O"}, "definitions": "The permittivity is along the film's normal. For a film of thickness t, 1/C per area is t/(ε ε₀) plus this one interface's inverse capacitance, and a capacitor's other interface adds its own. t counts from where the film would begin if all its atoms had the density of its middle, and each Å by which that plane is moved into the film adds 11.29/ε m²/F. A negative value only means that the film acts thinner than t. The added oxide thickness is the same quantity in Å of SiO₂. The electrode's imperfect screening is included. A small part of that, the Fermi level's rise within its bands, was worked out from its levels outside the program. Here t counts from 1.48 Å above the electrode's highest atom. Our DFT code's own output counts t from the input's dielectric_boundary, midway between the two sides, and lacks that small part, so it prints another value.", "with_relaxed_ions": {"method": "r²SCAN+rVV10, on 5×4 k-points with 0.15 eV of Gaussian smearing. A charged sheet over the film draws in 3×10¹² electrons per cm², and the values come from a straight line through the potential's change in the film. The ions relax in its field, at 0 K, with the film free along its normal and in shear but clamped in its plane. Constant forces cancel those that the first relaxation left.", "program": "Our DFT code (PAW, 500 eV)", "known_error": "The permittivity was a median of 4% from measurements at room temperature, on 39 crystals, but four of the five measured above 30 came out 18 to 110% too high. The inverse capacitance failed its check, and in trials on about 40 stacks a thicker film, a tighter relaxation or an electrode's finer k-mesh moved it by up to 0.8 m²/F, but for one that then fell into another structure.", "warnings": ["Some of these results are doubtful; see the notes after them."], "errors_from_the_lines_bend_and_any_leak_alone": {"permittivity": 0.2, "inverse_capacitance_m2_per_F": 0.1}, "static_permittivity": 17.4, "inverse_interface_capacitance_m2_per_F": -0.7, "added_oxide_thickness_A": -0.2, "notes_on_the_results": {"warnings": ["The gate stack's results may be inaccurate because the permittivity varies by 1.4% near the middle of the film. Use a thicker film of one material."]}}, "with_frozen_ions": {"method": "r²SCAN+rVV10, on 5×4 k-points with 0.15 eV of Gaussian smearing. A charged sheet over the film draws in 3×10¹² electrons per cm², and the values come from a straight line through the potential's change in the film. The ions are frozen.", "program": "Our DFT code (PAW, 500 eV)", "known_error": "The permittivity was 5% too high on average, against 36 measured crystals. This inverse capacitance wasn't compared with measurements. A k-mesh twice as fine moved it by up to 0.3 m²/F on ten electrodes. VASP repeated it within 0.5 on five of the six stacks that had a value in both codes.", "errors_from_the_lines_bend_and_any_leak_alone": {"permittivity": 0.001, "inverse_capacitance_m2_per_F": 0.009}, "electronic_permittivity": 3.94, "inverse_interface_capacitance_m2_per_F": -0.2, "added_oxide_thickness_A": -0.1}, "bulk_crystal": {"method": "The dielectric response of the film's bulk crystal in r²SCAN+rVV10, along the film's normal, at 0 K and in a fixed cell", "program": "our DFT code", "known_error": "Against measurements, the electronic value was 5% too high on average (41 crystals). The static one was a median of 5% off (43), but up to 60% too high where a mode is soft, and over three times too high in rutile.", "pressure_at_this_lattice_GPa": 0.2, "static_permittivity": 17.1, "electronic_permittivity": 3.94}, "structure": {"about": "As relaxed above. The first 90 atoms are the film's.", "cell_in_the_plane_A": [[5.308, 0.0], [0.0, 7.359]], "symbols": "O O O Y Al Al Y O O O O O O Y Al Al Y O O O O O O Y Al Al Y O O O O O O Y Al Al Y O O O O O O Y Al Al Y O O O O O O Y Al Al Y O O O O O O Y Al Al Y O O O O O O Y Al Al Y O O O O O O Y Al Al Y O O O Rh Rh Rh Rh Rh Rh Rh Rh Rh Rh Rh Rh Rh Rh Rh Rh Rh Rh Rh Rh Rh Rh Rh Rh Rh Rh Rh Rh Rh Rh Rh Rh", "positions_A": "1.77 3.55 39.77; 1.77 0.13 39.77; 0.07 5.52 39.24; 2.83 1.84 38.94; 0.22 7.32 38.81; 0.22 3.73 38.81; 2.50 5.52 38.99; 5.17 1.84 38.73; 3.85 3.96 37.86; 3.85 7.09 37.86; 1.14 3.96 37.25; 1.14 7.09 37.25; 2.58 1.84 36.73; 5.07 5.52 36.37; 2.72 0.01 36.29; 2.72 3.68 36.29; 0.32 1.84 36.23; 2.85 5.52 35.88; 4.27 3.35 35.23; 4.27 0.33 35.23; 1.63 3.35 34.75; 1.63 0.33 34.75; 0.18 5.52 34.15; 2.99 1.84 33.75; 0.07 0.00 33.70; 0.07 3.68 33.70; 2.44 5.52 33.65; 5.26 1.84 33.27; 3.81 4.01 32.64; 3.81 7.03 32.64; 1.16 4.01 32.18; 1.16 7.03 32.18; 2.60 1.84 31.54; 5.09 5.52 31.18; 2.72 0.00 31.12; 2.72 3.68 31.12; 0.34 1.84 31.05; 2.83 5.52 30.68; 4.27 3.36 30.05; 4.27 0.32 30.05; 1.62 3.36 29.60; 1.62 0.32 29.60; 0.17 5.52 28.96; 2.99 1.84 28.59; 0.06 0.00 28.53; 0.06 3.68 28.53; 2.44 5.52 28.47; 5.26 1.84 28.10; 3.81 4.00 27.46; 3.81 7.04 27.46; 1.16 4.00 27.01; 1.16 7.04 27.01; 2.60 1.84 26.38; 5.09 5.52 26.01; 2.72 0.00 25.94; 2.72 3.68 25.94; 0.34 1.84 25.88; 2.83 5.52 25.51; 4.27 3.36 24.88; 4.27 0.32 24.88; 1.62 3.36 24.43; 1.62 0.33 24.43; 0.18 5.52 23.78; 2.99 1.84 23.42; 0.06 0.00 23.36; 0.06 3.69 23.36; 2.45 5.52 23.29; 5.26 1.84 22.94; 3.81 4.01 22.31; 3.81 7.03 22.31; 1.18 4.00 21.83; 1.18 7.04 21.83; 2.59 1.84 21.19; 5.10 5.52 20.83; 2.74 0.02 20.74; 2.74 3.67 20.74; 0.36 1.84 20.75; 2.84 5.52 20.30; 4.35 3.41 19.83; 4.35 0.27 19.83; 1.62 3.40 19.17; 1.62 0.28 19.17; 0.20 5.52 18.44; 2.52 1.84 17.73; 5.24 0.06 18.29; 5.24 3.62 18.29; 2.45 5.52 18.11; 0.19 1.84 17.72; 3.67 3.79 17.36; 3.67 7.25 17.36; 4.85 1.84 6.00; 0.86 3.68 7.24; 4.85 1.84 8.63; 3.52 3.68 9.99; 4.84 1.84 11.32; 3.51 3.68 12.73; 4.85 1.84 14.08; 3.53 3.69 15.34; 4.85 5.52 6.00; 0.86 0.00 7.24; 4.85 5.52 8.63; 3.52 0.00 9.99; 4.84 5.52 11.32; 3.51 0.00 12.73; 4.86 5.52 14.06; 3.53 7.35 15.34; 2.20 1.84 6.00; 3.52 3.68 7.24; 2.19 1.84 8.63; 0.86 3.68 10.02; 2.20 1.84 11.33; 0.86 3.68 12.70; 2.18 1.84 14.13; 0.86 3.68 15.41; 2.20 5.52 6.00; 3.52 0.00 7.24; 2.19 5.52 8.63; 0.86 0.00 10.02; 2.20 5.52 11.33; 0.86 0.01 12.70; 2.17 5.52 14.12; 0.86 7.36 15.41"}, "run_times": ["structure search with the learned potential PET-MAD and D3 (122 atoms): 493 s on 16 vCPUs (AMD EPYC).", "r²SCAN+rVV10 relaxation of the stack in our DFT code (122 atoms): 725 s on 16 vCPUs (AMD EPYC).", "r²SCAN+rVV10 gating of the stack with frozen ions in our DFT code (122 atoms): 693 s on 16 vCPUs (AMD EPYC).", "r²SCAN+rVV10 gating of the stack with relaxed ions in our DFT code (122 atoms): 1,516 s on 32 vCPUs (AMD EPYC).", "r²SCAN+rVV10 dielectric response of the bulk crystal in our DFT code (20 atoms): 76 s on 16 vCPUs (AMD EPYC)."]}